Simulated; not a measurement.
{"step": "CCHCHCO* + O* → CCCHCO* + OH*", "face": "W(110)", "about": "Part of a network of reactions for the thermal atomic layer deposition of W on itself. The slab was cut from the crystal at rev-vdW-DF2's lattice (a = 3.172 Å), and is 6.7 Å thick, with its lowest 50% of atoms held. In rev-vdW-DF2's tests of this slab with Cl, CO and an adatom, a finer k-mesh than the energies' moved an energy of adsorption by up to 0.04 eV (2.1%), a wider cell (where the site was the same) by 0.010 eV (0.5%), and more held layers by 0.02 eV (0.8%), where the percentages are of those energies' mean size.", "method": "Plane-wave PAW DFT in our DFT code. rev-vdW-DF2 made the structures and vibrations, from starts that learned potentials proposed, and r²SCAN+rVV10, optB88-vdW and RPBE are single points on those structures. optB88-vdW is close kin to rev-vdW-DF2, so their agreement shows little, and RPBE has no dispersion, so it binds large fragments too weakly. A star marks what is adsorbed. Each fragment is alone in its cell on a clean face, where a film that grows is crowded and rough. Energies are electronic, with no zero-point energy unless they say so. The slab is W64, with its lowest 32 atoms held, in a cell of 1.14 nm² by 22.5 Å, with a dipole correction. Its k-mesh is 3×3 for structures and 3×3 for energies, which are extrapolated from a Gaussian smearing of 0.2 eV. Each energy had a search for lower electronic states. rev-vdW-DF2's also tested for a magnet, and the other methods have spin only where it found one. Wavenumbers are with the slab held still, so by the reduced mass the stretch of a bond to one of its atoms is too low, by up to about half where that atom is much the lighter. Reactants and products are each at their lowest found, and apart, from runs that aren't among those timed here. Atoms count as bonded within 1.22 times the sum of their covalent radii plus 0.1 Å, and hollows of different stacking aren't told apart.", "search": "The learned potential PET-MAD began 18 scans and 40 guesses with the bonds half made, and refined the lowest, which it also tried at 24 other places. Another learned potential climbed from 32 copies of the lowest tops. DFT tried 3 of the lowest paths, and a lower one may exist. Moves between sites and conformers are taken to be faster than the step. One calculator jumped between all these structures, which is the likely cause of any warning on its trajectory's energy.", "known_errors": ["Against 15 barriers of small molecules on Ru, Rh, Ir and NiAl, derived from measurements (three are those of functionals that match molecular beams, one of them RPBE), the mean absolute error was 0.41 eV (46% of the mean size) in rev-vdW-DF2, 0.50 (55%) in r²SCAN+rVV10, 0.35 (39%) in optB88-vdW and 0.16 (18%) in RPBE. On average rev-vdW-DF2 put the 7 from the gas 0.56 eV (77%) too low, the 5 splittings on the surface 0.29 eV (31%) too low and the 3 recombinations 0.28 eV (22%) too high. In rev-vdW-DF2, 29 differences between them of over 0.2 eV (0.87 on average) were 58% off, and 86% had the right sign. So rev-vdW-DF2 missed our pass mark (0.2 eV and 25%, with differences under 50% off and 85% right in sign). RPBE met it. Trends between faces are barely tested. No measured case had a halogen, a precursor or a large ligand, or was on Mo or a silicide.", "A random 162 steps were searched again on PET-MAD alone, about three times as hard and from another seed. In rev-vdW-DF2 its top was over 0.1 eV lower (about 14% of a typical barrier) in 24, and that much higher in 11. Only 10 of the lower ones were converged saddles that lead to the products, and those were at most 0.5 eV lower.", "As a test of the program alone, VASP made r²SCAN+rVV10 single points on the same structures for 1099 steps of smaller fragments without spin. Its barriers differed from our DFT code's by a mean 0.004 eV (0.6% of their mean size), and by at most 0.03."], "outcome": "The top is a saddle that was converged on DFT's forces, with a negative curvature along its mode. DFT relaxations from its two sides gave the structures before and after it. Those could stop at 0.05 eV/Å, so either may be a shelf and no true minimum.", "top_above_the_reactants_eV": {"rev-vdW-DF2": 2.17, "r²SCAN+rVV10": 2.29, "optB88-vdW": 2.19, "RPBE": 2.27, "range": "0.12 eV, 5% of their mean size (0.12 eV without RPBE)"}, "reaction_energy_eV": {"rev-vdW-DF2": 1.31, "r²SCAN+rVV10": 1.36, "optB88-vdW": 1.38, "RPBE": 1.29, "range": "0.09 eV, 7% of their mean size (0.07 eV without RPBE)", "signs": "agree"}, "rates": {"about": "By transition-state theory, at kT/h over the highest in free energy of the top and the two sides, with no tunnelling, diffusion or count of equivalent paths. Where two fragments meet, a constant is per site, and is to be multiplied by both coverages. The adsorbate's atoms vibrate harmonically on a rigid slab, with imaginary modes and those under 50 cm⁻¹ raised to that, which understates the entropy of what is loosely bound.", "°C": [200, 300, 400], "forward": {"rev-vdW-DF2_zero_point_change_to_the_top_eV": -0.1, "rev-vdW-DF2_prefactor_over_the_top_at_300_°C_per_s": "1.2e+13", "log10_rate_constant_per_s": {"rev-vdW-DF2": [-9.0, -5.1, -2.4], "r²SCAN+rVV10": [-10.3, -6.2, -3.2], "optB88-vdW": [-9.3, -5.3, -2.5], "RPBE": [-10.1, -6.0, -3.1], "range": [1.3, 1.1, 0.8], "range_without_RPBE": [1.3, 1.1, 0.8]}}, "backward": {"rev-vdW-DF2_zero_point_change_to_the_top_eV": -0.05, "rev-vdW-DF2_prefactor_over_the_top_at_300_°C_per_s": "6.0e+12", "log10_rate_constant_per_s": {"rev-vdW-DF2": [4.1, 5.6, 6.7], "r²SCAN+rVV10": [3.4, 5.1, 6.2], "optB88-vdW": [4.6, 6.1, 7.1], "RPBE": [2.9, 4.6, 5.8], "range": [1.7, 1.5, 1.3], "range_without_RPBE": [1.2, 1.0, 0.9]}}}, "in_rev-vdW-DF2": {"apart": {"CCHCHCO*": "C to 3 W (×2); C to 1 W (×2); O to 2 W", "O*": "O to 3 W", "CCCHCO*": "C to 3 W (×3); C to 1 W; O to 1 W", "OH*": "O to 3 W"}, "along_the_path": {"before": {"eV_against_the_top_on_the_structures_mesh": -2.24, "parting_C2–H3_Å": 1.09, "forming_H3–O8_Å": 2.6, "bonded": "C to 3 W (×2); C to 1 W (×2); O to 2 W; O to 3 W"}, "top": {"eV_against_the_top_on_the_structures_mesh": 0.0, "parting_C2–H3_Å": 2.03, "forming_H3–O8_Å": 1.02, "bonded": "C to 3 W (×2); C to 1 W (×2); O to 2 W; O to 3 W"}, "after": {"eV_against_the_top_on_the_structures_mesh": -0.04, "parting_C2–H3_Å": 2.88, "forming_H3–O8_Å": 0.98, "bonded": "C to 3 W (×2); C to 1 W (×2); O to 2 W; O to 3 W"}}, "at_the_top": {"bonds_to_the_slab_Å": {"C1–W(s)": [2.05, 2.27, 2.28], "C2–W(s)": [2.33], "C4–W(s)": [2.41], "C6–W(s)": [2.12, 2.39, 2.5], "O7–W(s)": [2.1, 2.22], "O8–W(s)": [2.15, 2.18, 2.23]}, "own_bonds_Å": {"C1–C2": 1.36, "C2–C4": 1.41, "C4–H5": 1.09, "C4–C6": 1.45, "C6–O7": 1.42, "H3–O8": 1.02}, "bader_charge_e": -2.9, "bader_charges_e": {"C1": -0.83, "C2": -0.27, "H3": 0.58, "C4": -0.09, "H5": 0.07, "C6": -0.07, "O7": -1.07, "O8": -1.23}, "work_function_eV": {"clean": 5.02, "with_it": 4.88}, "d_band_centre_of_the_bonded_atoms_when_clean_eV": 0.0, "largest_move_of_a_slab_atom_Å": 0.2, "wavenumbers_cm-1": "115i 179 245 247 257 301 362 385 401 419 451 477 528 550 650 843 855 946 1089 1107 1265 1414 2768 3047", "structure_Å": "C1 0.00 0.00 1.42; C2 0.52 0.91 2.30; H3 2.44 0.25 2.22; C4 -0.01 2.20 2.44; H5 0.43 2.95 3.11; C6 -1.12 2.60 1.59; O7 -1.50 3.96 1.67; O8 3.01 0.03 1.40; W(s) -1.20 -0.94 0.05; W(s) 0.59 1.79 0.14; W(s) 1.53 -0.93 0.03; W(s) -2.17 1.58 0.06; W(s) -0.24 4.35 0.04; W(s) -3.03 4.29 0.09; W(s) 3.35 1.70 0.05; W(s) 4.35 -0.96 0.05"}}, "run_times": ["a search for a fragment's poses with the learned potential PET-MAD (71 atoms): 319 s on 16 vCPUs (Intel Xeon).", "a search for a step's saddles with the learned potential PET-MAD (72 atoms): 1,534 s on 16 vCPUs (AMD EPYC).", "rev-vdW-DF2 search for a saddle and its ends in our DFT code, with the learned potential PET-MAD choosing the steps, 2 runs (72 atoms): 884 to 3,547 s each on 16 vCPUs (Intel Xeon).", "rev-vdW-DF2 relaxation of a slab in our DFT code (64 atoms): 78 s on 16 vCPUs (Intel Xeon).", "rev-vdW-DF2 single point on a slab in our DFT code, with a search for lower electronic states, 3 runs (64 to 72 atoms): 35 to 716 s each on 16 vCPUs (AMD EPYC, Intel Xeon).", "r²SCAN+rVV10 single point on a slab in our DFT code, with a search for lower electronic states, 2 runs (64 to 72 atoms): 196 to 452 s each on 16 vCPUs (Intel Xeon).", "optB88-vdW single point on a slab in our DFT code, with a search for lower electronic states, 2 runs (64 to 72 atoms): 75 to 102 s each on 16 vCPUs (AMD EPYC, Intel Xeon).", "RPBE single point on a slab in our DFT code, with a search for lower electronic states, 2 runs (64 to 72 atoms): 36 to 77 s each on 16 vCPUs (AMD EPYC, Intel Xeon).", "searches for saddles and their ends with a learned potential, and not DFT (72 atoms): 22 s on one shared H100.", "rev-vdW-DF2 force constants of an adsorbate by finite differences in our DFT code, 2 runs (72 atoms): 916 to 1,247 s each on 16 vCPUs (AMD EPYC, Intel Xeon)."]}